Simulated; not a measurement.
{"material": "amorphous Ge₁₇Te₄₅Se₃₈", "nominal_atomic_percent": {"Ge": 17.0, "Se": 38.0, "Te": 45.0}, "how_its_cells_were_made": "A learned potential (a NEP) cooled 6 melts of about 100 atoms (starting temperature 1200 K) at 0.7 K/ps, under 0.3 GPa, and another, PET-MAD, annealed them. VASP, in r²SCAN+rVV10 without spin, then relaxed each glass's atoms and volume at 0 K. The melts were cooled under a load, which was chosen to bring six trial glasses near their measured densities. So fast a quench leaves more disorder than a real glass has, and the composition may really crystallise or unmix.", "cell": "Number 1 of 6. One cell's values scatter about the glass's.", "atoms_in_the_cell": {"Ge": 17, "Se": 38, "Te": 45}, "structure": {"method": "A learned potential's quench, last relaxed in r²SCAN+rVV10 by our DFT code.", "cubic_cell_side_angstrom": 15.04, "positions_angstrom": {"Ge": [[3.36, 3.31, 0.61], [2.5, 1.0, 9.75], [7.57, 5.84, 4.71], [7.15, 12.25, 2.04], [1.01, 4.13, 14.03], [4.62, 4.07, 3.96], [0.77, 10.94, 5.88], [8.65, 13.51, 8.51], [13.21, 6.82, 8.7], [11.95, 9.23, 1.13], [7.16, 0.41, 1.02], [0.54, 6.38, 11.38], [13.41, 6.58, 14.26], [0.62, 9.68, 9.55], [4.32, 13.47, 14.8], [13.44, 9.73, 4.35], [2.77, 11.25, 12.11]], "Se": [[9.64, 8.68, 1.61], [7.74, 2.58, 1.72], [6.31, 14.3, 2.9], [11.96, 7.92, 4.65], [9.83, 5.5, 4.04], [5.01, 5.8, 13.38], [5.54, 0.42, 14.31], [9.48, 12.66, 1.72], [11.23, 6.91, 13.35], [7.01, 4.57, 6.65], [0.55, 11.31, 11.27], [2.14, 5.34, 0.7], [2.94, 13.53, 12.86], [11.01, 6.29, 8.11], [0.76, 9.32, 4.12], [13.49, 11.33, 6.1], [2.07, 10.47, 7.79], [1.92, 4.54, 11.89], [2.85, 13.98, 1.59], [3.09, 13.75, 9.21], [0.14, 7.78, 13.26], [12.35, 12.63, 14.71], [7.66, 12.41, 6.6], [5.32, 3.59, 14.32], [7.54, 12.91, 10.6], [9.04, 14.28, 0.06], [3.84, 2.23, 2.65], [13.42, 7.39, 1.46], [1.84, 7.64, 9.85], [12.71, 11.02, 2.51], [1.73, 1.94, 14.57], [13.67, 5.32, 10.5], [4.13, 1.91, 11.24], [3.18, 9.76, 13.8], [4.28, 10.66, 10.38], [7.01, 10.53, 3.67], [6.15, 5.54, 2.85], [13.68, 4.23, 14.25]], "Te": [[12.29, 1.1, 13.43], [13.49, 0.67, 9.41], [11.32, 0.69, 6.12], [1.8, 13.2, 4.96], [10.18, 2.43, 9.31], [4.46, 8.25, 5.37], [13.13, 9.28, 9.54], [13.84, 0.41, 5.17], [8.32, 5.95, 10.99], [5.31, 3.43, 9.56], [7.17, 8.16, 5.84], [0.16, 14.4, 7.41], [4.56, 9.82, 3.0], [2.58, 5.6, 4.46], [1.04, 12.23, 1.37], [14.77, 13.23, 14.14], [4.91, 14.31, 7.51], [5.21, 8.81, 11.98], [9.99, 2.45, 13.83], [13.09, 0.63, 1.08], [9.7, 11.4, 5.36], [0.44, 0.59, 11.34], [0.8, 3.4, 4.37], [10.78, 4.57, 12.2], [6.39, 7.7, 9.58], [9.36, 12.11, 12.15], [4.38, 12.42, 5.53], [9.46, 1.58, 3.41], [5.77, 11.33, 0.02], [11.37, 3.4, 7.0], [8.36, 9.64, 8.97], [12.13, 10.23, 13.75], [10.42, 8.69, 6.67], [0.16, 6.54, 7.01], [5.97, 2.54, 5.56], [7.36, 6.66, 13.49], [7.99, 1.03, 8.36], [11.76, 2.65, 2.38], [9.71, 9.42, 11.31], [11.01, 12.48, 8.44], [1.88, 2.32, 7.55], [3.14, 4.65, 8.47], [11.68, 13.66, 10.85], [9.65, 6.17, 1.61], [13.88, 5.3, 4.9]]}}, "density": {"method": "The volume that VASP's r²SCAN+rVV10 gave after the learned potential's quench.", "known_error": "It was about 4% under the measured density in 32 chalcogenide glasses and films.", "g_per_cm3": 4.87}, "thermal_conductivity": {"method": "Calculated by the harmonic theory of Allen and Feldman, in r²SCAN+rVV10 without spin, by our plane-wave PAW DFT code. That relaxed the cell's atoms again at its volume, to 0.003 eV/Å, and found its force constants by perturbation theory, at 300 eV and Γ. They were interpolated to 4×4×4 wavevectors. The long-ranged forces of the Born charges are left out in this cell, where the filled and empty levels at that k-point, which may be a defect's, lie within 0.5 eV, and the levels there are smeared by 0.05 eV. A mode's diffusivity sums its couplings to the others by the heat flux, and we gave that sum's delta function a Gaussian's standard deviation of 0.31 meV, which is four spacings of the lower half of the modes. The modes have Bose–Einstein statistics, and the structure is frozen at every temperature. Anharmonicity, the long free paths of sound waves, any electrons' heat and a film's interfaces are left out.", "known_error": "It usually reads low, and it failed its check on changes. For about 35 chalcogenide glasses and films at room temperature, it gave a median of about 0.75 of the measured value, and 0.6 to 1.15 for eight in ten. Most bulk selenides read about 0.7, as did Ge₂Sb₂Te₅, the best-measured film, while one laboratory's films and two Te-rich glasses mostly read high. It followed the changes among bulk Ge–Ga–Se glasses, but among like tellurides it did worse than assuming none. Other temperatures are unchecked, and many such glasses soften or crystallise below 600 K.", "cautions": ["Some of these results are doubtful; see the notes after them."], "at_300_k_w_per_m_k": 0.117, "along_x_y_and_z_at_300_k_w_per_m_k": [0.123, 0.115, 0.113], "by_temperature_w_per_m_k": {"100 K": 0.11, "150 K": 0.114, "200 K": 0.116, "250 K": 0.117, "300 K": 0.117, "400 K": 0.118, "500 K": 0.118, "600 K": 0.118}, "notes_on_the_results": {"cautions": ["In this cell, some interpolated modes away from Γ are imaginary, and are left out."]}}, "run_times": ["r²SCAN+rVV10 relaxation, perturbation theory and Allen–Feldman sums in our DFT code (100 atoms): 2,878 s on 16 vCPUs (AMD EPYC)."]}